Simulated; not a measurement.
{"formula": "CsCu3O2", "space_group": "P-3m1", "property": "dielectric response", "method": {"name": "r²SCAN perturbation theory, at 0 K", "program": "dft", "known_error": "In our tests against measurements, in r²SCAN, electronic permittivities under 5, in transition metals' compounds, were typically 10% off (4 crystals), and static ones under 20 were 4% off (85, mostly measured at room temperature)."}, "notes": ["Our six compounds of Cu had electronic permittivities 15 to 38% too high.", "The indices and the reflectance, at normal incidence, hold well below the gap and above the vibrations, and the polarisability is by Clausius and Mossotti's relation. A single permittivity is a mean over directions, and the single index and the reflectance follow from the mean electronic permittivity. The principal indices are listed lowest first, and the birefringence is their spread.", "Tensors have x along a and y in the plane of a and b, and a Born tensor is that of the atom at its site's listed position, with a row for each direction of the field.", "The listed frequencies are harmonic, at Γ and transverse, with each degenerate set given once. Stability away from Γ wasn't calculated.", "The remaining notes are on the crystal's structure and ground state.", "r²SCAN puts Cu's and Ag's filled d levels too high, so such a compound's gap is typically 0.8 to 1.5 eV too narrow, and can close."], "structure": {"cell": {"a": 5.106, "c": 5.59}, "sites": [["Cs", "1a", 0, 0, 0], ["Cu", "3f", 0.5, 0, 0.5], ["O", "2d", "1/3", "2/3", 0.3047]], "relaxed_in": "r²SCAN", "starting_structure": "a measured one from the Crystallography Open Database"}, "values": {"static_permittivity": 8.04, "electronic_permittivity": 4.49, "ionic_permittivity": 3.55, "refractive_index": 2.12, "principal_refractive_indices": [1.73, 2.288, 2.288], "birefringence": 0.557, "reflectance_below_the_gap": 0.129, "electronic_polarisability_Å3_per_formula_unit": 16.2, "static_permittivity_tensor": [[9.63, 0, 0], [0, 9.63, 0], [0, 0, 4.85]], "electronic_permittivity_tensor": [[5.23, 0, 0], [0, 5.23, 0], [0, 0, 2.99]], "born_charges_e": [{"site": "Cs", "mean": 1.33, "tensor": [[1.27, 0, 0], [0, 1.27, 0], [0, 0, 1.47]]}, {"site": "Cu", "mean": 0.39, "tensor": [[-0.14, 0, 0], [0, 1.14, 0.77], [0, 0.45, 0.16]]}, {"site": "O", "mean": -1.25, "tensor": [[-1.38, 0, 0], [0, -1.38, 0], [0, 0, -0.98]]}], "infrared_active_frequencies_cm-1": [43, 78, 132, 192, 242, 569, 628], "permittivity_that_each_adds": [2.69, 0.57, 0.01, 0.0, 0.01, 0.22, 0.04], "other_optical_frequencies_cm-1": [113, 459, 512], "highest_polar_longitudinal_frequency_cm-1": 640}, "ground_state": {"method": "r²SCAN", "program": "dft", "energy_above_hull_meV_per_atom": 0, "magnetic_order": "none"}, "notes_on_the_results": {"notes": ["Of the 3.55 that the ions add to the mean permittivity, 2.69 comes from the vibration at 43 cm⁻¹ (kinetic energy 63% Cs and 32% Cu) and 0.57 from that at 78 cm⁻¹ (63% Cs and 32% Cu). The polar vibrations' mean frequency, weighted by what each adds and taken over inverse squares, is 48 cm⁻¹.", "The lowest optical vibration's kinetic energy is 63% Cs and 32% Cu, and the highest one's 68% O and 32% Cu.", "The structure's symmetry forbids piezoelectricity."]}, "run_times": {"this_property": ["r²SCAN DFPT Γ-point phonons, permittivity and Born charges with their ground state (6 atoms, 135 k-points, further k-points of its own for the field's response): 24 s on 16 vCPUs (AMD EPYC).", "r²SCAN DFPT Γ-point phonons with their ground state (6 atoms, 486 k-points): 27 s on 16 vCPUs (AMD EPYC).", "Together these used 14 vCPU-minutes."]}}